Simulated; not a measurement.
{"formula": "AgRhF5", "space_group": "C2/c", "property": "magnetic ordering temperature, exchange couplings and magnons", "method": {"name": "r²SCAN fit to collinear orders' energies, with a classical Monte Carlo", "program": "The DFT code and UppASD 6.0.2", "known_error": "On insulators in our tests, it came within a quarter of the measured ordering temperature for 8 of 17, and was mostly too high."}, "notes": ["These values belong to the calculated collinear order, which may well not be the real one, and another order would have others.", "The couplings are from the energies of collinear orders, with the relaxed crystal held. 15 runs were made, in cells of up to 28 atoms. The k-meshes have 50 to 128 points.", "The Curie–Weiss temperature is much rougher than an ordering temperature, and can have the wrong sign where couplings compete.", "With the same couplings, quantum spins S would have mean-field and Curie–Weiss temperatures (S + 1)/S times as large as these classical ones.", "The remaining notes are on the crystal's structure and ground state.", "r²SCAN can choose the wrong magnetic order, or give one to a crystal that really has none."], "caution": "Some of these results are doubtful; see the notes after them.", "structure": {"cell": {"a": 8.674, "b": 6.708, "c": 7.483, "beta": 112.02}, "sites": [["Ag", "4e", 0, 0.4733, 0.25], ["Rh", "4a", 0, 0, 0], ["F", "4e", 0, 0.0986, 0.25], ["F", "8f", 0.0654, 0.2689, 0.979], ["F", "8f", 0.2249, 0.0834, 0.6255]], "relaxed_in": "r²SCAN", "starting_structure": "a calculated one from the Alexandria database"}, "values": {"curie_temperature_K": null}, "ground_state": {"method": "r²SCAN", "program": "dft", "energy_above_hull_meV_per_atom": 15, "magnetic_order": "ferromagnetic", "kind_of_order_is_decided_in_this_method": false}, "notes_on_the_results": {"notes": ["The fit is too poor for any of the figures below to be given as a value. Such a misfit comes from couplings of more than two spins, from orbitals that are filled differently in different orders, or from longer couplings than could be fitted.", "They are fitted to E = −Σ J e·e over pairs of unit vectors, so a positive J favours parallel spins. There are 6 couplings, out to 7.5 Å, which take in those of longer bonds. Of the couplings, 5 are too small to tell from none, and taken as none. The fit has no separate term for one bond within that reach, at 7.50 Å, so its coupling is either missing or taken in by others. The fit misses the energies by 0.80 meV per spin, where those energies span 3.3 meV per spin. The spins are Rh 1.0 μB, by the orders' net moments.", "The chief couplings in meV, each with the first atom's number of such neighbours: Rh–Rh +1.06 (2 at 3.74 Å).", "All of one atom's couplings add up to: Rh +2.13 meV.", "In the model this order is stable against every small turn, so no spiral, canting or other order lies lower.", "In a classical Monte Carlo (UppASD) it orders at 0.26 K, against 8.2 K in mean field. Its couplings of over a twentieth of the strongest join the spins only into chains. The Monte Carlo's figure then rests on what little holds the order together, and on the shape of the sample that was simulated, so it isn't given as a value. Whether and where the real crystal orders would also depend on quantum fluctuations and on the anisotropy, which is left out. The Curie–Weiss temperature is +8.2 K for these classical spins.", "Magnons, by UppASD's linear spin-wave theory without anisotropy: their band is 8.5 meV wide, and some spins twist almost freely, at least in one direction, so no stiffness is given for the long waves.", "The remaining notes are on the crystal's structure and ground state.", "Another structure of this formula, one built by analogy with a form of AgCoF₅, in space group C2/c too but with its atoms arranged differently, lies 8 meV per atom below the crystal.", "The magnetic order is undecided, since the lowest states are too close to rank with confidence.", "The gap depends on the order: in r²SCAN and on the same k-points, another state, with opposed spins and no net moment, has a gap that is 0.17 eV wider.", "Without a U, the gap in r²SCAN of a compound with moments on an open d shell can be several times too narrow.", "The ground state leaves out spin–orbit coupling, which is strong on Rh, and can change or remove the moments, and with them the order and any gap."]}, "run_times": {"this_property": ["r²SCAN single point, 15 runs (spin-polarised): from 10 s (14 atoms, 128 k-points) to 39 s (28 atoms, 60 k-points) on 16 vCPUs, summing to 5.6 min.", "UppASD, classical Heisenberg Monte Carlo temperature scan with the model's ground state and spin waves (2 spins and 2 couplings per cell, supercells of some thousands of spins): 48 s on 16 vCPUs (AMD EPYC).", "Together these used 1.7 vCPU-hours."]}}